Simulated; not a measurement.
{"formula": "Hf3ZnAl3", "space_group": "C2/m", "property": "optical response and colour of a metal", "method": {"name": "r²SCAN", "program": "dft", "known_error": "In our tests on 21 metals, its reflectance near 633 nm missed the measured one by 4 percentage points in the median, but by 19 to 28 in copper, TiN and AuAl₂, and in an earlier test by 38 in VN."}, "notes": ["The spectrum is that of independent particles, without local fields or spin–orbit coupling. The free electrons' damping isn't calculated, but taken as 0.1 eV. The transitions between bands are smeared by 0.1 eV, and their lifetimes, which would smooth peaks and dips, are left out.", "A reflectance is a flat surface's at normal incidence, and the colour is that of its mirror reflection in daylight. They and ε are means over polarisations. The film is free-standing and has that mean ε, and the sunlight is AM1.5G. The sphere is far smaller than the wavelength, and a value for a range is a mean over photon energy.", "The lowest plasmon is taken as the first energy at which ε₁ rises through zero with an ε₂ under 2, or under 5 if that zero is sharp. The strongest peak of energy loss can lie far higher. Over 8 eV ε₁ often grazes zero, so the plasmon can be many eV wide, and another zero could have counted. Its energy hasn't been tested against measurement."], "structure": {"cell": {"a": 10.794, "b": 3.32, "c": 14.798, "beta": 107.41}, "sites": [["Hf", "4i", 0.0108, 0, 0.1313], ["Hf", "4i", 0.1333, 0, 0.4266], ["Hf", "4i", 0.2543, 0, 0.7293], ["Zn", "4i", 0.2922, 0, 0.1312], ["Al", "4i", 0.3621, 0, 0.9741], ["Al", "4i", 0.3981, 0, 0.4243], ["Al", "4i", 0.4818, 0, 0.2785]], "relaxed_in": "r²SCAN", "starting_structure": "a calculated one from the Alexandria database"}, "values": {"unscreened_plasma_energy_of_free_electrons_eV": 4.51, "least_unscreened_plasma_energy_over_polarisations_eV": 2.89, "polarisation_of_plasmon_and_onset": "in the direction in which the crystal conducts best", "lowest_plasmon_eV": 16.63, "interband_onset_eV": null, "reflectance_percent": {"450 nm": 47, "550 nm": 49, "633 nm": 51, "650 nm": 52}, "permittivity_at_633_nm": {"ε1": 2.7, "ε2": 18}, "interband_ε2": {"0.5 eV": 37, "0.75 eV": 28, "1 eV": 24, "1.25 eV": 20, "1.5 eV": 19, "2 eV": 18, "3 eV": 15, "5 eV": 10}, "colour_CIELAB": {"L*": 76, "a*": 0, "b*": 3, "C*": 3}, "sunlight_absorbed_by_an_opaque_piece_percent": 45, "daylight_through_a_10_nm_film_percent": 26, "width_of_hyperbolic_range_eV": 0.0, "absorption_of_a_small_sphere_in_water_um2_per_um3": {"400 to 700 nm": 14, "700 to 1350 nm": 5.9}, "mean_interband_ε2_from_800_to_2500_nm": 25}, "ground_state": {"method": "r²SCAN", "program": "dft", "energy_above_hull_meV_per_atom": 73, "magnetic_order": "none"}, "notes_on_the_results": {"notes": ["The free electrons' plasma energy is 4.51 eV (6.4 along b, 3.5 at 6° from a and 2.9 nearly perpendicular to the ab plane). The plasmon is given for light polarised in the direction in which the crystal conducts best. That polarisation's ε₁ first rises through zero at 2.97 eV, but with an ε₂ of 12 that is too damped to count as a plasmon. The lowest zero that is sharp, or has little loss, is the plasmon at 16.63 eV.", "For light polarised in the direction in which the crystal conducts best, the ε₂ of the transitions between bands is already over 1 at 0.3 eV, the lowest energy that is looked at, so no onset is given. A clear window, in which it stays under 1 just above the plasmon, is looked for only where the plasmon lies under 5 eV.", "At 633 nm, by axis, ε is −3.0 + 16i along b, 3.6 + 16i along a and 7.4 + 23i perpendicular to the ab plane. Depending on the polarisation, the reflectance runs from 47 to 54%, a contrast of 7 points.", "The absorption of a small sphere of it in water has no strong, clear peak between 0.5 and 5 eV, but rises to 51 μm² per μm³ by 5 eV. The sphere's plasmon needs ε₁ near −3.5 and a small ε₂.", "From 0.67 eV to 2.97 eV, ε₁ is negative for one polarisation and positive for another, and that is the widest of several such stretches. But to count as hyperbolic it has to be larger in size than ε₂ in both, and no such range is 0.05 eV wide. Within that stretch it comes nearest at 1.48 eV, where ε is −8.0 + 20i along b and 8.9 + 21i nearly perpendicular to the ab plane."]}, "run_times": {"this_property": ["r²SCAN single point with independent-particle optics (14 atoms, 324 k-points, 207 bands, k·p interpolation between the k-points): 54 s on 16 vCPUs (AMD EPYC)."]}}